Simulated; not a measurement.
{"material": "Bi(0001) on Pt₂Si(101) (ThH₂ structure)", "family": "metal films on silicides and a germanide", "design": {"metal": "Bi(0001)", "substrate": "Pt2Si(101)"}, "interface": "Bi(0001) on Pt₂Si(101) (ThH₂ structure)", "metal_structure": "α-arsenic", "model": "A clean film on a clean face, at 0 K. It is strained to a common cell with at least six of its atoms to a layer, and never to a smaller one or a multiple of that, even where the two lattices match, so it usually meets the face at many different sites. The work of adhesion is the work to part them, or twice the metal's surface energy if that is less. The contact angle follows from it by the Young–Dupré equation.", "method": "r²SCAN+rVV10 with PAW at 450 eV, in the DFT code. The learned potential PET-MAD searched for the face's reconstruction and the film's placing, and DFT relaxed the lowest that it found, with the ceramic's lower half held and the film's outer layers rigid. There is no dipole correction. Each material's crystal and surface energy, and an insulator's band edges, were calculated once beforehand, and aren't among this design's timed runs.", "check_against_measurements": {"summary": "No measurement of wetting was found for these crystals, so the values are unchecked. On insulating oxides and halides, the same method's changes were 0.73 J/m² off, against 0.84 for predicting none.", "properties": {}}, "warnings": ["There is no spin–orbit coupling, which weakens the bonds of metallic bismuth, and lowers the conduction edge of a compound of lead or bismuth."], "caution": "Some of these results are doubtful; see the notes after them.", "work_of_adhesion_J_per_m2": 0.62, "work_to_part_J_per_m2": 1.25, "work_to_part_before_sides_relax_J_per_m2": 1.83, "work_to_part_by_PET_MAD_J_per_m2": 0.92, "given_back_as_sides_relax_J_per_m2": {"film": 0.45, "ceramic": 0.13}, "contact_angle_degrees": 0, "metal_surface_energy_J_per_m2": 0.31, "ceramic_surface_energy_mean_of_both_faces_J_per_m2": 1.71, "first_layer_above_highest_ceramic_atom_angstrom": 2.12, "first_layer_to_nearest_ceramic_atom": {"Bi–Pt": {"least_angstrom": 2.69, "mean_angstrom": 2.77, "film_atoms": 7, "film_atoms_near_the_least": 6, "near_means_within_angstrom": 0.35}, "Bi–Si": {"least_angstrom": 3.09, "mean_angstrom": 3.42, "film_atoms": 7, "film_atoms_near_the_least": 3, "near_means_within_angstrom": 0.35}}, "in_the_top_angstrom_of_a_cell_of_the_bare_face": "1 Pt and 1 Si", "area_angstrom2": 126.0, "film_principal_strains": [0.0309, -0.0131], "angle_as_laid_between_film_shortest_in_plane_bond_and_face_shortest_repeat_degrees": 19.9, "k_mesh": [3, 3, 1], "crystals": ["Pt₂Si is indexed in I4/mmm, with a = 3.935 Å, c = 5.933 Å, as DFT relaxed it. It started from the Crystallography Open Database's entry 1539010, which PET-MAD relaxed first.", "Bi is indexed in R-3m, with a = 4.521 Å, c = 12.034 Å, as DFT relaxed it. It started from the Crystallography Open Database's entry 9009658, which PET-MAD relaxed first."], "structure_relaxed_by_PET_MAD": {"cell_angstrom": [[5.71, 10.331, 0.0], [-12.201, 0.0, 0.0], [0.0, 0.0, 31.082]], "elements": ["Pt", "Pt", "Pt", "Pt", "Pt", "Pt", "Pt", "Pt", "Pt", "Si", "Si", "Si", "Si", "Si", "Si", "Si", "Si", "Si", "Pt", "Pt", "Pt", "Pt", "Pt", "Pt", "Pt", "Pt", "Pt", "Pt", "Pt", "Pt", "Pt", "Pt", "Pt", "Pt", "Pt", "Pt", "Si", "Si", "Si", "Si", "Si", "Si", "Si", "Si", "Si", "Pt", "Pt", "Pt", "Pt", "Pt", "Pt", "Pt", "Pt", "Pt", "Pt", "Pt", "Pt", "Pt", "Pt", "Pt", "Pt", "Pt", "Pt", "Si", "Si", "Si", "Si", "Si", "Si", "Si", "Si", "Si", "Pt", "Pt", "Pt", "Pt", "Pt", "Pt", "Pt", "Pt", "Pt", "Bi", "Bi", "Bi", "Bi", "Bi", "Bi", "Bi", "Bi", "Bi", "Bi", "Bi", "Bi", "Bi", "Bi", "Bi", "Bi", "Bi", "Bi", "Bi", "Bi", "Bi", "Bi", "Bi", "Bi", "Bi", "Bi", "Bi", "Bi", "Bi", "Bi", "Bi", "Bi", "Bi", "Bi", "Bi", "Bi", "Bi", "Bi", "Bi", "Bi", "Bi", "Bi"], "positions_angstrom": [[-0.665, 2.613, 5.5], [-4.732, 2.613, 5.5], [-8.799, 2.613, 5.5], [1.238, 6.057, 5.5], [-2.829, 6.057, 5.5], [-6.896, 6.057, 5.5], [3.141, 9.501, 5.5], [-0.926, 9.501, 5.5], [-4.993, 9.501, 5.5], [-2.668, 1.473, 6.004], [-6.735, 1.473, 6.004], [-10.802, 1.473, 6.004], [-0.765, 4.917, 6.004], [-4.832, 4.917, 6.004], [-8.899, 4.917, 6.004], [1.138, 8.361, 6.004], [-2.929, 8.361, 6.004], [-6.996, 8.361, 6.004], [-0.567, 0.312, 6.941], [-4.634, 0.312, 6.941], [-8.701, 0.312, 6.941], [1.336, 3.756, 6.941], [-2.731, 3.756, 6.941], [-6.798, 3.756, 6.941], [3.239, 7.2, 6.941], [-0.828, 7.2, 6.941], [-4.895, 7.2, 6.941], [-2.601, 1.436, 8.523], [-6.668, 1.436, 8.523], [-10.735, 1.436, 8.523], [-0.697, 4.88, 8.523], [-4.764, 4.88, 8.523], [-8.831, 4.88, 8.523], [1.206, 8.324, 8.523], [-2.861, 8.324, 8.523], [-6.928, 8.324, 8.523], [-0.521, 0.288, 9.353], [-4.588, 0.288, 9.353], [-8.655, 0.288, 9.353], [1.382, 3.732, 9.353], [-2.685, 3.732, 9.353], [-6.752, 3.732, 9.353], [3.286, 7.175, 9.353], [-0.782, 7.175, 9.353], [-4.848, 7.175, 9.353], [-0.63, 2.59, 10.183], [-4.69, 2.581, 10.178], [-8.758, 2.587, 10.188], [1.284, 6.042, 10.186], [-2.773, 6.025, 10.2], [-6.86, 6.027, 10.19], [3.176, 9.48, 10.169], [-0.88, 9.487, 10.174], [-4.944, 9.495, 10.195], [-0.559, 0.292, 11.786], [-4.587, 0.276, 11.825], [-8.604, 0.321, 11.823], [1.375, 3.736, 11.771], [-2.676, 3.668, 11.815], [-6.749, 3.686, 11.791], [3.258, 7.198, 11.805], [-0.738, 7.209, 11.79], [-4.84, 7.175, 11.759], [-0.625, 2.554, 12.739], [-4.641, 2.548, 12.665], [-8.724, 2.58, 12.75], [1.303, 6.068, 12.741], [-2.715, 5.995, 12.706], [-6.845, 6.003, 12.697], [3.144, 9.446, 12.657], [-0.878, 9.54, 12.666], [-4.908, 9.49, 12.698], [-2.595, 1.372, 13.546], [-6.653, 1.496, 13.579], [-10.752, 1.445, 13.313], [-0.672, 4.878, 13.309], [-4.763, 4.911, 13.306], [-8.839, 4.875, 13.308], [1.147, 8.353, 13.572], [-2.877, 8.294, 13.323], [-6.873, 8.303, 13.316], [-7.837, 9.678, 15.502], [-1.2, 8.392, 15.52], [-4.441, 11.632, 15.962], [4.676, 14.758, 15.964], [0.311, 13.753, 15.532], [-3.304, 15.742, 15.962], [-4.832, 7.184, 15.552], [-5.606, 9.453, 17.68], [-10.285, 8.124, 16.292], [-1.467, 11.274, 16.341], [-5.116, 14.034, 17.715], [2.887, 12.368, 16.303], [-0.812, 15.757, 17.647], [-2.448, 6.499, 17.646], [-7.592, 7.563, 19.958], [0.307, 6.087, 19.958], [-3.291, 9.039, 19.958], [-6.888, 11.991, 19.958], [1.011, 10.515, 19.958], [-2.586, 13.466, 19.958], [1.715, 14.942, 19.958], [-8.557, 10.023, 21.571], [-0.658, 8.547, 21.571], [-4.255, 11.499, 21.571], [4.348, 14.45, 21.571], [0.046, 12.975, 21.571], [-3.551, 15.926, 21.571], [-4.959, 7.071, 21.571], [-5.924, 9.531, 23.969], [-10.225, 8.055, 23.969], [-1.622, 11.007, 23.969], [-5.22, 13.958, 23.969], [2.68, 12.483, 23.969], [-0.918, 15.434, 23.969], [-2.326, 6.579, 23.969], [-7.592, 7.563, 25.582], [0.307, 6.087, 25.582], [-3.291, 9.039, 25.582], [-6.888, 11.991, 25.582], [1.011, 10.515, 25.582], [-2.586, 13.466, 25.582], [1.715, 14.942, 25.582]]}, "structure_relaxed_by_DFT": {"cell_angstrom": [[5.71, 10.331, 0.0], [-12.201, 0.0, 0.0], [0.0, 0.0, 31.082]], "elements": ["Pt", "Pt", "Pt", "Pt", "Pt", "Pt", "Pt", "Pt", "Pt", "Si", "Si", "Si", "Si", "Si", "Si", "Si", "Si", "Si", "Pt", "Pt", "Pt", "Pt", "Pt", "Pt", "Pt", "Pt", "Pt", "Pt", "Pt", "Pt", "Pt", "Pt", "Pt", "Pt", "Pt", "Pt", "Si", "Si", "Si", "Si", "Si", "Si", "Si", "Si", "Si", "Pt", "Pt", "Pt", "Pt", "Pt", "Pt", "Pt", "Pt", "Pt", "Pt", "Pt", "Pt", "Pt", "Pt", "Pt", "Pt", "Pt", "Pt", "Si", "Si", "Si", "Si", "Si", "Si", "Si", "Si", "Si", "Pt", "Pt", "Pt", "Pt", "Pt", "Pt", "Pt", "Pt", "Pt", "Bi", "Bi", "Bi", "Bi", "Bi", "Bi", "Bi", "Bi", "Bi", "Bi", "Bi", "Bi", "Bi", "Bi", "Bi", "Bi", "Bi", "Bi", "Bi", "Bi", "Bi", "Bi", "Bi", "Bi", "Bi", "Bi", "Bi", "Bi", "Bi", "Bi", "Bi", "Bi", "Bi", "Bi", "Bi", "Bi", "Bi", "Bi", "Bi", "Bi", "Bi", "Bi"], "positions_angstrom": [[-0.665, 2.613, 5.5], [-4.732, 2.613, 5.5], [-8.799, 2.613, 5.5], [1.238, 6.057, 5.5], [-2.829, 6.057, 5.5], [-6.896, 6.057, 5.5], [3.141, 9.501, 5.5], [-0.926, 9.501, 5.5], [-4.993, 9.501, 5.5], [-2.668, 1.473, 6.004], [-6.735, 1.473, 6.004], [-10.802, 1.473, 6.004], [-0.765, 4.917, 6.004], [-4.832, 4.917, 6.004], [-8.899, 4.917, 6.004], [1.138, 8.361, 6.004], [-2.929, 8.361, 6.004], [-6.996, 8.361, 6.004], [-0.567, 0.312, 6.941], [-4.634, 0.312, 6.941], [-8.701, 0.312, 6.941], [1.336, 3.756, 6.941], [-2.731, 3.756, 6.941], [-6.798, 3.756, 6.941], [3.239, 7.2, 6.941], [-0.828, 7.2, 6.941], [-4.895, 7.2, 6.941], [-2.601, 1.436, 8.523], [-6.668, 1.436, 8.523], [-10.735, 1.436, 8.523], [-0.697, 4.88, 8.523], [-4.764, 4.88, 8.523], [-8.831, 4.88, 8.523], [1.206, 8.324, 8.523], [-2.861, 8.324, 8.523], [-6.928, 8.324, 8.523], [-0.521, 0.288, 9.353], [-4.588, 0.288, 9.353], [-8.655, 0.288, 9.353], [1.382, 3.732, 9.353], [-2.685, 3.732, 9.353], [-6.752, 3.732, 9.353], [3.286, 7.175, 9.353], [-0.782, 7.175, 9.353], [-4.848, 7.175, 9.353], [-0.616, 2.586, 10.17], [-4.678, 2.575, 10.166], [-8.751, 2.583, 10.176], [1.293, 6.031, 10.171], [-2.767, 6.024, 10.192], [-6.849, 6.022, 10.185], [3.18, 9.475, 10.161], [-0.869, 9.481, 10.159], [-4.939, 9.488, 10.193], [-0.542, 0.282, 11.764], [-4.573, 0.265, 11.806], [-8.588, 0.3, 11.791], [1.398, 3.72, 11.754], [-2.65, 3.671, 11.779], [-6.723, 3.674, 11.764], [3.281, 7.178, 11.777], [-0.722, 7.196, 11.765], [-4.821, 7.164, 11.742], [-0.608, 2.546, 12.733], [-4.604, 2.531, 12.65], [-8.68, 2.54, 12.746], [1.342, 6.058, 12.733], [-2.691, 5.988, 12.704], [-6.813, 5.99, 12.697], [3.163, 9.422, 12.648], [-0.854, 9.518, 12.652], [-4.888, 9.471, 12.701], [-2.561, 1.361, 13.495], [-6.613, 1.471, 13.546], [-10.73, 1.428, 13.278], [-0.638, 4.876, 13.275], [-4.727, 4.886, 13.273], [-8.798, 4.842, 13.266], [1.17, 8.325, 13.53], [-2.85, 8.286, 13.306], [-6.865, 8.293, 13.292], [-7.825, 9.578, 15.509], [-1.242, 8.438, 15.527], [-4.414, 11.609, 15.903], [4.684, 14.74, 15.903], [0.403, 13.778, 15.518], [-3.281, 15.724, 15.896], [-4.828, 7.193, 15.403], [-5.591, 9.416, 17.62], [-10.33, 8.076, 16.263], [-1.431, 11.339, 16.342], [-5.097, 14.017, 17.62], [2.951, 12.302, 16.268], [-0.778, 15.797, 17.58], [-2.481, 6.478, 17.567], [-7.584, 7.561, 19.875], [0.315, 6.085, 19.875], [-3.283, 9.037, 19.875], [-6.88, 11.988, 19.875], [1.019, 10.512, 19.875], [-2.578, 13.464, 19.875], [1.723, 14.94, 19.875], [-8.549, 10.02, 21.487], [-0.65, 8.545, 21.487], [-4.247, 11.496, 21.487], [4.356, 14.448, 21.487], [0.054, 12.972, 21.487], [-3.543, 15.924, 21.487], [-4.951, 7.069, 21.487], [-5.916, 9.528, 23.886], [-10.217, 8.053, 23.886], [-1.614, 11.004, 23.886], [-5.212, 13.956, 23.886], [2.688, 12.48, 23.886], [-0.91, 15.432, 23.886], [-2.318, 6.577, 23.886], [-7.584, 7.561, 25.499], [0.315, 6.085, 25.499], [-3.283, 9.037, 25.499], [-6.88, 11.988, 25.499], [1.019, 10.512, 25.499], [-2.578, 13.464, 25.499], [1.723, 14.94, 25.499]]}, "work_of_adhesion_is_capped": "The calculated work to part is larger than the metal's own work of cohesion, so the work of adhesion is the latter. The work to part is the interface's, and a margin of under about 0.1 J/m² doesn't settle which would break first.", "notes_on_the_results": {"warnings": ["The first layer's atoms have moved sideways against one another by 0.5 Å in rms, so that layer has turned or rearranged under the rest of the film, and the results are for that structure. In PET-MAD this placing takes 0.92 J/m² to part, against a median of 0.90 for all 16.", "The ceramic's top, from which the height is taken, is at its highest Pt, and 0.34 Å above the bare face's. Of the atoms in its outer 1 Å, 4 of 9 Pt have risen by 0.10 to 0.34 Å. The rest have kept their heights within 0.1 Å.", "In every placing that PET-MAD tried, some atom left its layer, so this interface is not abrupt."]}, "run_times": ["search of a film's placings with PET-MAD (123 atoms): 160 s on 16 vCPUs (AMD EPYC).", "r²SCAN+rVV10 relaxation of a slab, 5 runs (42 to 123 atoms): 100 to 447 s each on 16 vCPUs (AMD EPYC, Intel Xeon)."]}